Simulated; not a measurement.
{"formula": "CaCrIrO6", "space_group": "P-31c", "property": "band gap and magnetic moments under pressure", "method": {"name": "r²SCAN, from cells of slightly less and more volume with the shape and atoms relaxed, at 0 K", "program": "dft", "known_error": "In our tests of r²SCAN on nine mostly stiff crystals without moments, the gap's dE/d ln V was on average 1.0 eV from the measured one and its dE/dP 7 meV per GPa, though a soft crystal's error per GPa can be many times that, and those tests say nothing of a magnet's slopes."}, "notes": ["The slopes leave out spin–orbit coupling, which can change them.", "The remaining notes are on the crystal's structure and ground state.", "The magnetic orders were compared without spin–orbit coupling, which is strong on Ir, and can change which is lowest.", "r²SCAN can choose the wrong magnetic order, or give one to a crystal that really has none."], "caution": "Some of these results are doubtful; see the notes after them.", "structure": {"cell": {"a": 5.068, "c": 9.948}, "sites": [["Ca", "2b", 0, 0, 0], ["Cr", "2c", "1/3", "2/3", 0.25], ["Ir", "2d", "2/3", "1/3", 0.25], ["O", "12i", -0.0054, 0.3683, 0.6457]], "relaxed_in": "r²SCAN", "starting_structure": "a calculated one from the Alexandria database"}, "values": {"gap_slope_with_pressure_meV_per_GPa": -3.9, "gap_slope_with_log_volume_eV": 0.39, "least_direct_gap_slope_with_log_volume_eV": 0.32, "log_moment_slope_with_log_volume": 0.47, "hydrostatic_bulk_modulus_GPa": 102}, "ground_state": {"method": "r²SCAN", "program": "dft", "energy_above_hull_meV_per_atom": 183, "band_gap_eV": 0.19, "band_gap_with_spin_orbit_eV": 0.17, "magnetic_order": "antiferromagnetic"}, "notes_on_the_results": {"notes": ["With 1% less and more volume (steps of 0.01 in ln V), and the shape and atoms relaxed, in the same magnetic order, the pressure changes by +1.04 and −1.00 GPa, which is a bulk modulus of 102 GPa. Each 1% of volume changes a by 0.14% and c by 0.72%.", "The r²SCAN gap changes by −4 meV when squeezed and by +4 meV when stretched, so dE/d ln V is 0.39 eV and dE/dP is −3.9 meV per GPa.", "The least direct gap changes by −3 meV when squeezed and by +3 meV when stretched, so its dE/d ln V is 0.32 eV and its dE/dP is −3.2 meV per GPa.", "The integral of the spin density's size, which is 0.49 μB per atom, changes by −0.47% when squeezed and by +0.46% when stretched, so d ln m/d ln V is 0.47.", "Its elastic constants didn't settle whether the structure is mechanically stable, and these results are for it with its symmetry kept.", "A slope of under 1 eV in the volume is within the method's error, so even its sign is unsure.", "The remaining notes are on the crystal's structure and ground state.", "In its magnetic order, a distortion strains the crystal by up to 1.1% and shifts atoms by up to 0.04 Å, which is averaged out in the structure that is given.", "The ground state's band edges weren't searched for again with spin–orbit coupling, so its gap with that may be too wide.", "Without a U, the gap in r²SCAN of a compound with moments on an open d shell can be several times too narrow."]}, "run_times": {"this_property": ["r²SCAN relaxation in a fixed cell, 7 runs (36 atoms, 90 k-points, spin-polarised): from 29 s (1 step) to 2.4 min (6 steps) on 16 vCPUs, summing to 9.7 min.", "r²SCAN single point with band energies, 3 runs (36 atoms, 90 k-points, bands at 124 k-points, spin-polarised): 84 s to 3.1 min each on 16 vCPUs, summing to 6.2 min.", "Together these used 4.2 vCPU-hours."]}}